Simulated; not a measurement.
{"series": "Exchange of hydroxide, oxide or water for C₃H₆O₃, to give Ge(IV) with 1 × L-lactate, at a net charge of q", "what_changes": "the net charge q, by protons", "about": "These values are gathered from the members' own records, and the series may have further members that aren't given here. A pair of members is compared in the methods that have both. The methods disagree on it if two put it in opposite orders, each by more than any stated margin, and it's otherwise too close to tell if one is within that margin. Signs are counted likewise. A percentage is null where the mean size is within the margin. Agreement between methods doesn't show that they're right.", "quantities": [{"quantity": "log₁₀ K of exchange, with 12 outer waters", "methods_and_checks": ["Single points in def2-TZVPD and SMD water, with any CCSD(T) in a local approximation (DLPNO) and near its basis limit, on B3LYP-D4's structures and vibrations of the lowest forms that a learned potential proposed, at 25 °C. Any CCSD(T) has ωB97M-V's outer waters. All methods share their arrangements, which scatter by about 6 kJ/mol a solute, so small differences between members may be chance. We found too few measured constants of this sort to check it. As a rough guide, this is the check of our binding constants. Against 553 binding constants that were measured, or follow from measured constants, ωB97M-V's values with 12 outer waters were 2.5 powers of ten off on average (50% of their mean size), with a mean error of +1.8."], "members": [{"member": "q = 0", "note": "[Ge(OH)₄] + C₃H₆O₃ ⇌ [Ge(C₃H₄O₃)(OH)₂(H₂O)] + H₂O.", "ωB97M-V": 5.3, "PBE0-D3(BJ)": 4.9, "r²SCAN-D4": 5.6, "CCSD(T)": 4.2}, {"member": "q = −1", "note": "[Ge(OH)₅]⁻ + C₃H₆O₃ ⇌ [Ge(C₃H₄O₃)(OH)₃]⁻ + 2 H₂O.", "ωB97M-V": 8.8, "PBE0-D3(BJ)": 10.4, "r²SCAN-D4": 8.3, "CCSD(T)": 9.5}, {"member": "q = −2", "note": "[Ge(OH)₆]²⁻ + C₃H₆O₃ ⇌ [Ge(C₃H₄O₃)(OH)₄]²⁻ + 2 H₂O.", "ωB97M-V": 12.0, "PBE0-D3(BJ)": 12.7, "r²SCAN-D4": 10.2, "CCSD(T)": 12.8}], "agreement": {"margin": 0.5, "all methods": {"on_each_member's_sign": {"agree": 3, "disagree": 0}, "on_each_pair's_order": {"agree": 3, "disagree": 0}}, "PBE0-D3(BJ) against ωB97M-V": {"on_each_member's_sign": {"agree": 3, "disagree": 0}, "on_each_pair's_order": {"agree": 3, "disagree": 0}, "mean_difference": 0.633, "mean_absolute_difference_as_percent_of_the_mean_size": 10.3, "mean_absolute_difference_in_changes_between_members_as_percent_of_their_mean_size": 29.9}, "r²SCAN-D4 against ωB97M-V": {"on_each_member's_sign": {"agree": 3, "disagree": 0}, "on_each_pair's_order": {"agree": 3, "disagree": 0}, "mean_difference": -0.667, "mean_absolute_difference_as_percent_of_the_mean_size": 10.0, "mean_absolute_difference_in_changes_between_members_as_percent_of_their_mean_size": 31.3}, "CCSD(T) against ωB97M-V": {"on_each_member's_sign": {"agree": 3, "disagree": 0}, "on_each_pair's_order": {"agree": 3, "disagree": 0}, "mean_difference": 0.133, "mean_absolute_difference_as_percent_of_the_mean_size": 10.0, "mean_absolute_difference_in_changes_between_members_as_percent_of_their_mean_size": 28.4}}}, {"quantity": "log₁₀ K of exchange, with no outer waters", "methods_and_checks": ["Single points in def2-TZVPD and SMD water, with any CCSD(T) in a local approximation (DLPNO) and near its basis limit, on B3LYP-D4's structures and vibrations of the lowest forms that a learned potential proposed, at 25 °C. Each species' form was chosen by ωB97M-V, allowing for outer waters, and so needn't be its lowest without them, or in another method. We found too few measured constants of this sort to check it. As a rough guide, this is the check of our binding constants. Against 553 binding constants that were measured, or follow from measured constants, ωB97M-V's values with no outer waters were 9.3 powers of ten off on average (185% of their mean size), with a mean error of +9.3."], "members": [{"member": "q = 0", "note": "[Ge(OH)₄] + C₃H₆O₃ ⇌ [Ge(C₃H₄O₃)(OH)₂(H₂O)] + H₂O.", "ωB97M-V": -0.4, "PBE0-D3(BJ)": -1.1, "r²SCAN-D4": -0.2, "LC-ωPBE-D3(BJ)": -0.8, "CCSD(T)": -1.6}, {"member": "q = −1", "note": "[Ge(OH)₅]⁻ + C₃H₆O₃ ⇌ [Ge(C₃H₄O₃)(OH)₃]⁻ + 2 H₂O.", "ωB97M-V": 11.6, "PBE0-D3(BJ)": 11.8, "r²SCAN-D4": 11.1, "LC-ωPBE-D3(BJ)": 12.3, "CCSD(T)": 12.3}, {"member": "q = −2", "note": "[Ge(OH)₆]²⁻ + C₃H₆O₃ ⇌ [Ge(C₃H₄O₃)(OH)₄]²⁻ + 2 H₂O.", "ωB97M-V": 14.7, "PBE0-D3(BJ)": 14.8, "r²SCAN-D4": 14.3, "LC-ωPBE-D3(BJ)": 15.4, "CCSD(T)": 15.5}], "agreement": {"margin": 0.5, "all methods": {"on_each_member's_sign": {"agree": 2, "disagree": 0, "too_close_to_tell": 1}, "on_each_pair's_order": {"agree": 3, "disagree": 0}}, "PBE0-D3(BJ) against ωB97M-V": {"on_each_member's_sign": {"agree": 2, "disagree": 0, "too_close_to_tell": 1}, "on_each_pair's_order": {"agree": 3, "disagree": 0}, "mean_difference": -0.133, "mean_absolute_difference_as_percent_of_the_mean_size": 3.7, "mean_absolute_difference_in_changes_between_members_as_percent_of_their_mean_size": 6.0}, "r²SCAN-D4 against ωB97M-V": {"on_each_member's_sign": {"agree": 2, "disagree": 0, "too_close_to_tell": 1}, "on_each_pair's_order": {"agree": 3, "disagree": 0}, "mean_difference": -0.233, "mean_absolute_difference_as_percent_of_the_mean_size": 4.1, "mean_absolute_difference_in_changes_between_members_as_percent_of_their_mean_size": 4.6}, "LC-ωPBE-D3(BJ) against ωB97M-V": {"on_each_member's_sign": {"agree": 2, "disagree": 0, "too_close_to_tell": 1}, "on_each_pair's_order": {"agree": 3, "disagree": 0}, "mean_difference": 0.333, "mean_absolute_difference_as_percent_of_the_mean_size": 6.7, "mean_absolute_difference_in_changes_between_members_as_percent_of_their_mean_size": 7.3}, "CCSD(T) against ωB97M-V": {"on_each_member's_sign": {"agree": 2, "disagree": 0, "too_close_to_tell": 1}, "on_each_pair's_order": {"agree": 3, "disagree": 0}, "mean_difference": 0.1, "mean_absolute_difference_as_percent_of_the_mean_size": 10.1, "mean_absolute_difference_in_changes_between_members_as_percent_of_their_mean_size": 13.2}}}, {"quantity": "the product's shortest bond from the centre to that ligand, in Å", "methods_and_checks": ["B3LYP-D4 in C-PCM water, with no outer waters. Each species' form was chosen by ωB97M-V, allowing for outer waters, and so needn't be its lowest without them, or in another method."], "members": [{"member": "q = 0", "note": "In [Ge(C₃H₄O₃)(OH)₂(H₂O)].", "B3LYP-D4": 1.797}, {"member": "q = −1", "note": "In [Ge(C₃H₄O₃)(OH)₃]⁻.", "B3LYP-D4": 1.821}, {"member": "q = −2", "note": "In [Ge(C₃H₄O₃)(OH)₄]²⁻.", "B3LYP-D4": 1.9}]}]}